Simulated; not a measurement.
{"formula": "Hf2SnC", "space_group": "P6_3/mmc", "property": "relaxed structure and ground state", "method": {"name": "BLYP", "program": "dft", "in_general": "The crystal is relaxed with density functional theory in a plane-wave PAW code, using BLYP, a GGA functional, with spin. DFT starts from a learned potential's guess (PET-MAD or PET-OMat) where that lies near the starting structure, and from the starting structure too where the guess goes far. A few collinear magnetic orders are tried wherever a moment survives, and the relaxation keeps the starting symmetry unless such an order lowers it. All this is at 0 K, for perfectly ordered crystals, without zero-point energy, spin–orbit coupling, a Hubbard U or long-range dispersion forces."}, "values": {"volume_Å3_per_atom": 18.26, "density_g_per_cm3": 11.09, "formation_energy_eV_per_atom": -0.625, "band_gap_eV": 0.0, "magnetic_order": "none"}, "structure": {"cell": {"a": 3.398, "c": 14.605}, "sites": [["Hf", "4f", "1/3", "2/3", 0.5838], ["Sn", "2c", "1/3", "2/3", 0.25], ["C", "2a", 0, 0, 0]], "relaxed_in": "BLYP", "starting_structure": "a calculated one from the Materials Project", "before_relaxation": {"space_group": "P6_3/mmc", "cell": {"a": 3.327, "c": 14.416}, "sites": [["Hf", "4f", "1/3", "2/3", 0.5844], ["Sn", "2c", "1/3", "2/3", 0.25], ["C", "2a", 0, 0, 0]]}}, "notes_on_the_results": {"notes": ["Relaxed Hf₂SnC: space group P6_3/mmc, 8 atoms in the primitive cell, 18.26 Å³ per atom, 11.09 g/cm³", "Neighbours: Hf has 3 C at 2.31 Å, 3 Sn at 3.12 Å and 9 Hf (3 at 3.14 and 6 at 3.40 Å). Sn has 6 Hf at 3.12 Å and 6 Sn at 3.40 Å [anticuboctahedron]. C has 6 Hf at 2.31 Å [CHf₆ octahedron, angles 85 to 95°].", "Formation energy: −0.625 eV per atom, from hcp Hf (space group P6_3/mmc), grey Sn (space group Fd-3m) and graphite (space group P6_3/mmc).", "Magnetism: no moments. No lower state came from starting with parallel spins.", "Band gap (BLYP): none, so it is a metal. The density of states at the Fermi level, averaged over about 0.1 eV, is 0.39 per eV per atom."]}, "run_times": {"this_calculation": ["BLYP single point, 5 runs (8 atoms): from 4 s (300 k-points, light settings) to 8 s (900 k-points) on 4 vCPUs (AMD EPYC), summing to 27 s.", "BLYP relaxation (8 atoms, 363 k-points, 6 steps): 8 s on 4 vCPUs (AMD EPYC).", "BLYP relaxation (8 atoms, 900 k-points, 3 steps): 7 s on 16 vCPUs (AMD EPYC).", "BLYP single point with band energies (8 atoms, 432 k-points, bands at 144 k-points): 10 s on 4 vCPUs (AMD EPYC).", "Together these used 4.9 vCPU-minutes."]}}